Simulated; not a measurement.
{"formula": "Na2PtSe2", "space_group": "Cmc2_1", "property": "point defect", "of": {"defect": "Na vacancy", "site": ["Na", "4a", 0, 0.3253, 0.2287]}, "method": {"name": "r²SCAN supercell at one k-point, searched from several starting structures in PBEsol, corrected for its size, and set against HSE06's band edges", "program": "VASP 6.6.1, with our DFT code for the band edges and the permittivity, and pydefect 0.10.1 for the correction"}, "notes": ["The remaining notes are on the crystal's structure and ground state.", "The gap in r²SCAN is typically 20 to 30% too narrow, by our tests."], "caution": "Some of these results are doubtful; see the notes after them.", "values": {"host_band_gap_eV": 1.83, "stable_charges": [0, -1], "further_charges_may_be_stable": true, "transition_levels": [{"charges": "0/-1", "above_valence_band_eV": null, "below_conduction_band_eV": null}], "formation_energy_with_fermi_level_at_valence_band_top_eV": {"0": null, "-1": 1.22}, "formation_energy_with_fermi_level_in_mid_gap_eV": 0.31, "growth_for_these_energies": {"favours_the_defect": "most", "chemical_potentials_from_elements_at_0_K_eV": {"Na": -1.73}, "in_equilibrium_with": ["solid PtSe₂ from the Materials Project"]}, "opposite_growth": {"chemical_potentials_from_elements_at_0_K_eV": {"Na": -1.38}, "in_equilibrium_with": ["elemental Pt", "solid Na₂Se from the Materials Project"], "adds_to_formation_energy_eV": 0.35}}, "structure": {"cell": {"a": 3.709, "b": 10.748, "c": 11.309}, "sites": [["Na", "4a", 0, 0.0618, 0], ["Na", "4a", 0, 0.3253, 0.2287], ["Pt", "4a", 0, 0.3632, 0.882], ["Se", "4a", 0, 0.0511, 0.2611], ["Se", "4a", 0, 0.2225, 0.503]], "relaxed_in": "r²SCAN", "starting_structure": "a calculated one from the Materials Project"}, "ground_state": {"method": "r²SCAN", "program": "our DFT code", "energy_above_hull_meV_per_atom": 0, "magnetic_order": "none"}, "notes_on_the_results": {"notes": ["Charges from +1 to −1 were calculated, in a supercell of 50 atoms whose images lie 10.7 Å apart. There, at one mean-value k-point, away from Γ, VASP relaxed six defect structures with PBEsol, and then, with r²SCAN, the best at each charge that the defect held. A relaxation stops, often at its first step in the second functional, once it is predicted to gain under 4 meV more in the first or 8 meV in the second, and that gain is counted. One that runs out of steps may have up to 50 meV left. The size correction (after Kumagai and Oba) uses a static permittivity of 7.9 to 16.2 by axis. Of two sites it is on the one that is lowest at a charge of −1, by 0.04 eV in PBEsol. Its other charges were started only there, and on another site its levels may differ.", "Aligned by the mean electrostatic potential, HSE06's valence-band top lies 0.44 eV below r²SCAN's, and its conduction-band bottom 0.26 eV above r²SCAN's, whose gap is 1.13 eV with the supercell's settings. These values leave out spin–orbit coupling, which narrows the ground state's gap by 0.02 eV. Unless it is said below, a deep level stays put while those edges move, so its depth changes by that edge's shift.", "The level (0/−1) isn't settled: at a charge of 0, the search for a trapped hole found only one that has at most a quarter of its orbital on any one atom, and whose depth this method can't give. It isn't known whether the defect can turn positive.", "At a charge of −1, its 6 nearest Se (at first 2.97 to 3.29 Å away) move about 0.05 Å outwards, and its 2 nearest Pt (at first 3.25 Å away) move about 0.05 Å outwards.", "These further numbers aren't settled. At a charge of 0 the search for a trapped hole found one that is bound by 0.24 eV, but only 20% of it lies on its leading atom. The distortion that traps the hole costs 0.22 eV, so that its light would peak at 1.36 eV.", "These numbers aren't settled, and are only for information. With the Fermi level at the valence-band top, the formation energy came out at 1.09 eV or less at a charge of 0. A bound isn't a run's energy, but that of the next charge with a weakly bound carrier added.", "With the Fermi level less than 0.60 eV below the conduction-band bottom its energy is below zero, so it would form until it had pushed the Fermi level back.", "The remaining notes are on the crystal's structure and ground state.", "An estimate puts this formula's other structure higher. It rests on a stored DFT result in our DFT code's r²SCAN+rVV10, shifted by a fit to the scale of our DFT code's r²SCAN. Only the shift depends on a structure that a learned potential relaxed."], "on_the_method": {"known_error": "This sort of defect wasn't checked systematically, but donors' levels deeper than 0.1 eV were 0.4 eV from measured ones on average, and anion vacancies' 0.6 eV; formation energies were 0.5 eV off for Schottky and Frenkel pairs, nearly all in halides, and a like calculation of neutral oxygen vacancies was 0.8 eV off."}}, "run_times": {"this_property": ["Our DFT code, r²SCAN single point (10 atoms, 48 k-points): 9 s on 4 vCPUs (AMD EPYC).", "Our DFT code, HSE06 single point with band energies (10 atoms, 96 k-points, bands at 4 k-points): 2.0 min on 16 vCPUs (AMD EPYC).", "Our DFT code, r²SCAN single point with band energies (10 atoms, 96 k-points, bands at 4 k-points): 14 s on 4 vCPUs (AMD EPYC).", "Our DFT code, r²SCAN DFPT Γ-point phonons, permittivity and Born charges with their ground state (10 atoms, 80 k-points, further k-points of its own for the field's response): 51 s on 16 vCPUs (AMD EPYC).", "pydefect, finite-size charge corrections, 10 runs: 2 to 3 s each on 4 vCPUs (Intel Xeon), summing to 22 s.", "Its runs, timed or not, include those on the perfect crystal, and any on an element, but not those behind its hull of competing phases."]}}